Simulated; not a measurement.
{"formula": "LaPdHg", "space_group": "P-62m", "property": "relaxed structure and formation energy", "method": {"name": "r²SCAN", "program": "our DFT code", "known_error": "On alloys and other crystals with few anions or none in our tests, it missed measured formation enthalpies by 0.05 eV per atom and volumes by 1.5% on average. Its competing phases and elements may have used one too. Put on one zero, their energies agreed within 0.13 meV per atom in nine of ten, but about one magnetic run in fifty ended in another state."}, "notes": ["A learned potential took the relaxation's first steps, and DFT finished it. No distortion of lower symmetry was looked for, except any that an order of spins or orbitals brings, so the crystal may be unstable against one.", "The values with spin–orbit coupling rest on a further run, with no atom moved. All the others leave it out. In our tests on six compounds, our DFT code and VASP differed by 0.01 eV per atom on average in the coupling's effect on the formation energy.", "The hull is built from a list of measured and predicted phases of these elements, in the same method. Most of those were relaxed by a learned potential and then loosely by DFT, which in a few left the potential's cell as it was.", "In our tests the cohesive energies of 22 transition metals missed by 0.4 eV per atom on average, and a compound carries its elements' errors in proportion.", "The states at the Fermi level are averaged over about 0.1 eV.", "A label such as Pd1 counts that element's sites, in the structure's order."], "caution": "Some of these results are doubtful; see the notes after them.", "structure": {"cell": {"a": 7.821, "c": 4.04}, "sites": [["La", "3f", 0.4013, 0, 0], ["Pd", "1a", 0, 0, 0], ["Pd", "2d", "1/3", "2/3", 0.5], ["Hg", "3g", 0.7413, 0, 0.5]], "relaxed_in": "r²SCAN", "before_relaxation": {"source": "a calculated one from the Materials Project", "space_group": "P-62m", "cell": {"a": 7.838, "c": 4.035}, "sites": [["La", "3f", 0.4006, 0, 0], ["Pd", "1a", 0, 0, 0], ["Pd", "2d", "1/3", "2/3", 0.5], ["Hg", "3g", 0.7406, 0, 0.5]]}}, "values": {"formation_energy_eV_per_atom": -0.785, "energy_above_hull_meV_per_atom": 0, "cohesive_energy_eV_per_atom": 3.62, "band_gap_eV": 0.0, "states_at_fermi_level_per_eV_per_atom": 0.7, "unenhanced_sommerfeld_coefficient_mJ_per_K2_per_mol_of_atoms": 1.64, "density_g_per_cm3": 10.38, "volume_Å3_per_atom": 23.78, "magnetic_order": "none", "formation_energy_with_spin_orbit_eV_per_atom": -0.819, "band_gap_with_spin_orbit_eV": 0.0, "states_at_fermi_level_with_spin_orbit_per_eV_per_atom": 0.68, "dimensions_of_bonding": 3, "is_polar": false, "nearest_neighbours_Å": {"Pd–Hg": 2.86, "La–Pd": 3.13}, "neighbours": {"La": "5 Pd (4 at 3.13 and 1 at 3.14 Å) and 6 Hg (2 at 3.34 and 4 at 3.42 Å)", "Pd1": "6 Hg at 2.86 Å and 3 La at 3.14 Å", "Pd2": "3 Hg at 2.94 Å and 6 La at 3.13 Å", "Hg": "4 Pd (2 at 2.86 and 2 at 2.94 Å), 6 La (2 at 3.34 and 4 at 3.42 Å) and 2 Hg at 3.50 Å"}, "lowest_mixture_of_other_formulas": [{"formula": "La2Pd2Hg", "space_group": "P4/mbm", "share_of_atoms": 0.556, "formation_energy_eV_per_atom": -0.84, "structure_is_by_analogy": true}, {"formula": "LaPdHg2", "space_group": "Cmcm", "share_of_atoms": 0.444, "formation_energy_eV_per_atom": -0.67, "structure_is_by_analogy": true}], "energy_above_that_mixture_meV_per_atom": -20}, "notes_on_the_results": {"notes": ["The formation energy is relative to double hcp La, fcc Pd (ferromagnetic in r²SCAN, unlike the real metal; the moments lower it by about 10 meV per atom) and solid Hg.", "Learned potentials relaxed some other structures of this formula and put them higher, and DFT didn't calculate them, so one may still be lower. The nearest is in space group Pnma, and is estimated to lie about 10 meV per atom higher.", "The relaxed crystal is itself among the listed phases, one from the Materials Project, and the Materials Project or the COD lists a sample in its space group.", "No lower state came from starting with parallel or opposed spins."]}, "run_times": {"relaxation_and_ground_state": ["Our DFT code, r²SCAN single point, 10 runs (9 atoms): from 15 s (225 k-points, light settings) to 61 s (225 k-points, spin-polarised, light settings) on 4 vCPUs (AMD EPYC), summing to 4.3 min.", "Our DFT code, r²SCAN single point, 4 runs (18 atoms, spin-polarised, light settings): from 31 s (5×5×5 k-mesh) to 45 s (180 k-points) on 16 vCPUs (AMD EPYC), summing to 2.6 min.", "Our DFT code, r²SCAN relaxation (9 atoms, 225 k-points, 6 steps): 35 s on 4 vCPUs (AMD EPYC).", "Our DFT code, r²SCAN single point with band energies (9 atoms, 250 k-points, bands at 120 k-points): 15 s on 16 vCPUs (AMD EPYC).", "Our DFT code, r²SCAN single point with density of states (9 atoms, 112 k-points, 896-point k-mesh for the density of states): 33 s on 4 vCPUs (AMD EPYC).", "Our DFT code, r²SCAN+SOC single point with density of states (9 atoms, 112 k-points, 896-point k-mesh for the density of states): 43 s on 16 vCPUs (AMD EPYC).", "Together these used 79 vCPU-minutes."]}}